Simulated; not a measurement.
{"formula": "Mg2FeNbO6", "space_group": "R3", "property": "band gap and magnetic moments under pressure", "method": {"name": "r²SCAN+U (U = 2.5 eV on Fe), from cells of slightly less and more volume with the shape and atoms relaxed, at 0 K", "program": "dft", "known_error": "In our tests of r²SCAN on nine mostly stiff crystals without moments, the gap's dE/d ln V was on average 1.0 eV from the measured one and its dE/dP 7 meV per GPa, though a soft crystal's error per GPa can be many times that, and those tests say nothing of a magnet's slopes."}, "notes": ["The remaining notes are on the crystal's structure and ground state.", "In our tests on oxides, the gap in r²SCAN with a U missed measured ones by 0.5 eV on average, and was about as often too wide as too narrow.", "r²SCAN+U can choose the wrong magnetic order, or give one to a crystal that really has none."], "caution": "Some of these results are doubtful; see the notes after them.", "values": {"gap_slope_with_pressure_meV_per_GPa": 4.6, "gap_slope_with_log_volume_eV": -0.79, "least_direct_gap_slope_with_log_volume_eV": null, "log_moment_slope_with_log_volume": 0.06, "hydrostatic_bulk_modulus_GPa": 171}, "structure": {"cell": {"a": 5.14, "c": 13.893}, "sites": [["Mg", "3a", 0, 0, 0], ["Mg", "3a", 0, 0, 0.4965], ["Fe", "3a", 0, 0, 0.7126], ["Nb", "3a", 0, 0, 0.2086], ["O", "9b", 0.0366, 0.3481, 0.2705], ["O", "9b", 0.0411, 0.6827, 0.7724]], "relaxed_in": "r²SCAN+U (U = 2.5 eV on Fe)", "starting_structure": "a calculated one from the Alexandria database"}, "ground_state": {"method": "r²SCAN+U", "program": "dft", "energy_above_hull_meV_per_atom": 33, "band_gap_eV": 2.89, "magnetic_order": "antiferromagnetic"}, "notes_on_the_results": {"notes": ["With 2% less and more volume (steps of 0.02 in ln V), and the shape and atoms relaxed, in the same magnetic order, the pressure changes by +3.60 and −3.24 GPa, which is a bulk modulus of 171 GPa. Each 1% of volume changes a by 0.30% and c by 0.41%.", "The r²SCAN+U gap changes by +14 meV when squeezed and by −17 meV when stretched, so dE/d ln V is −0.79 eV and dE/dP is 4.6 meV per GPa.", "The least direct gap changes by +4 meV when squeezed and by −21 meV when stretched. Those make no single slope. The squeezed side alone gives a dE/d ln V of −0.21 eV and the stretched side −1.07, and neither counts as a result.", "The integral of the spin density's size, which is 0.49 μB per atom, changes by −0.11% when squeezed and by +0.12% when stretched, so d ln m/d ln V is 0.06.", "A slope of under 1 eV in the volume is within the method's error, so even its sign is unsure."]}, "run_times": {"this_property": ["r²SCAN+U relaxation in a fixed cell, 5 runs (20 atoms, 242 k-points, spin-polarised): from 39 s (4 steps) to 53 s (5 steps) on 16 vCPUs (AMD EPYC), summing to 3.7 min.", "r²SCAN+U single point with band energies, 3 runs (20 atoms, 242 k-points, spin-polarised): from 19 s to 26 s (both of those: bands at 36 k-points) on 16 vCPUs (AMD EPYC), summing to 67 s.", "Together these used 77 vCPU-minutes."]}}